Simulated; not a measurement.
{"formula": "K2Ac2US6", "space_group": "C2/m", "property": "Bader charges", "method": {"name": "r²SCAN+rVV10, with Bader's analysis of the density", "program": "our DFT code", "known_error": "In our tests on over 100 crystals, our DFT code's and VASP's mean charges of an element differed by 0.01 e in the median, and by about 0.3 e at most, in perchlorates, where our DFT code's match a calculation with all the electrons."}, "notes": ["A Bader charge is not an oxidation state: in a salt it's usually smaller, and in an alloy it also counts how the atoms share the space.", "Our own script averages the atoms' charges, and gives any maximum of the density on a bond between two like atoms of a non-metal or metalloid to those atoms.", "The values leave out spin–orbit coupling.", "The remaining notes are on the crystal's structure and ground state.", "A partly filled 5f shell has several states in r²SCAN, and a calculation can end in one that is up to 0.1 eV per atom above the lowest, with another gap and another ranking of the magnetic orders.", "The ground state's moments on uranium are the spins alone, without the orbital moments that spin–orbit coupling brings. The real moments on uranium, and their order, may be quite different, or they may vanish.", "r²SCAN puts the filled 5f levels of uranium too high and the empty ones too low, so the real gap may be much wider than r²SCAN's.", "r²SCAN+rVV10 can choose the wrong magnetic order, or give one to a crystal that really has none."], "caution": "The crystal's structure or ground state is in some doubt; see the notes after the results.", "structure": {"cell": {"a": 7.508, "b": 12.771, "c": 7.707, "beta": 108.58}, "sites": [["K", "4g", 0, 0.1699, 0], ["Ac", "4h", 0, 0.3347, 0.5], ["U", "2c", 0, 0, 0.5], ["S", "4i", 0.2319, 0, 0.2945], ["S", "8j", 0.2225, 0.1573, 0.7063]], "relaxed_in": "r²SCAN+rVV10", "starting_structure": "a calculated one from the Alexandria database"}, "values": {"mean_charges_e": {"K": 0.82, "Ac": 2.06, "U": 2.15, "S": -1.32}, "mean_basin_volumes_Å3": {"K": 22.4, "Ac": 25.3, "U": 20.0, "S": 37.1}}, "ground_state": {"method": "r²SCAN+rVV10", "program": "our DFT code", "energy_above_hull_meV_per_atom": 92, "magnetic_order": "ferromagnetic", "kind_of_order_is_decided_in_this_method": false}, "notes_on_the_results": {"notes": ["The basins leave out 3% of the cell, where the density is under 0.001 electrons per bohr³.", "The remaining notes are on the crystal's structure and ground state.", "The magnetic order is undecided, since the lowest states are too close to rank with confidence. The spins lie 7.4 Å or more apart and hardly couple, so they would be paramagnetic at all but the lowest temperatures."]}, "run_times": {"this_property": ["Our DFT code, r²SCAN+rVV10 single point with Bader charges (11 atoms, 120 k-points, spin-polarised): 73 s on 16 vCPUs (Intel Xeon)."]}}